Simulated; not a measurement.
{"material": "amorphous Na₂Si₂O₅", "defect": "Cr in place of Si", "method": "These results are calculated by density functional theory, in the hybrid HSE06 unless a key names another functional. The film is modelled by 6 periodic cells, with no surface, which were chosen from 8 for a low energy, a wide gap and few dangling bonds. First the learned potential PET-MAD-S 1.6 quenched them from the melt at about 70 K/ps, with springs to keep hot anions from pairing. r²SCAN then aged each by keeping whichever of over 100 local disturbances lowered it, and r²SCAN+rVV10 relaxed it to zero stress. Plain r²SCAN then relaxed its atoms once more. Each site is a random Si atom of a cell. The film only relaxes about the defect, and isn't melted or annealed with it, so an impurity that was there during growth may be bonded otherwise. Our plane-wave PAW DFT code relaxed each charge at fixed volume and spin, first in r²SCAN (500 eV) from distorted starts and from the neighbouring charges' structures, and then in HSE06 (450 eV) from the best of those, at the k-point (¼, ¼, ¼), with Γ too for the band edges. Spin–orbit coupling and zero-point motion are left out. Charged cells have Kumagai and Oba's correction, and vertical levels that of Gake et al., both in our own code, with the film's dielectric constants from perturbation theory in r²SCAN, at Γ in one to three of its cells.", "known_error": "In our tests, mostly on vacancies, H and main-group guests in oxides and nitrides, a site's thermodynamic level in HSE06 moved by 0.05 eV in VASP at the same structures (root mean square), by 0.2 in a cell four times as large, and by 0.2 with 60% more starts, which moved a mean of six sites by 0.1. Most hardly moved, and a few by 1 eV or more. Those starts moved HSE06's vertical levels by 0.4 eV, and formation energies in both HSE06 and r²SCAN by 0.2, apart from two sites in Si₃N₄. Where we compared them, HSE06's gaps of such cells lay from about 1.5 eV under measured ones (SiO₂ and AlN) to about 1 over (Nb₂O₅), so whether a level near an edge is in a real film's gap isn't settled.", "check_against_measurements": "In HSE06, eleven vertical levels in amorphous oxides were 0.9 eV from measured absorption, photoemission and detrapping energies (root mean square), which misses our bar of 0.6, though an absorption also has the attraction that these leave out. The error in a change was 1.2 eV, against 2.1 for predicting none. HSE06's thermodynamic levels in two silicate glasses failed against redox potentials in melts: under 80% of pairs were in order, and changes were worse than predicting none. A melt compensates each charge and these cells don't, and the errors follow the defect's charge, by about 1 eV for each unit.", "warnings": ["Some of these results are doubtful; see the notes after them."], "definitions": "A level is the Fermi level at which two relaxed charges are equal in energy, whatever barrier lies between them. A vertical level keeps the atoms of its first charge, and has no attraction between electron and hole. Each method's edges are its own highest filled and lowest empty levels of the same cell with nothing added. They can be tail states, and they and the film's own traps can lie on the miscoordinated atoms that a fast quench leaves. U is the level at which a charge gains an electron less that at which it loses one. It is given only at sites where every carrier is on or beside the defect, and the spin on the Cr changes in both steps with no bond between anions made or broken, so its mean needn't be the difference of the mean levels. A carrier counts as spread if under about half of it lies in a sphere of 15 atoms' volume. So small a cell can't hold a shallow, hydrogen-like state. A state with no unpaired electron is spin-restricted. Each method has its own state of each charge, which is the lowest that it found, except that one with a spread carrier has to be 0.7 eV lower to count, and one with a carrier trapped elsewhere 0.5 eV. Charges that weren't tried can be lower, as the film itself can trap further carriers. A bond is any contact within 0.45 Å of the covalent radii's sum that no third atom bridges at over 80°. Formation energies have the Fermi level at the method's own valence edge, and exchange atoms with bcc Cr and Si. They leave out what the glass itself gained, where undoing the defect shows a gain. If the Cr held all the change, its formal valence would be the charge plus 4. An atom's spin or share is that in its Voronoi cell.", "charges_tried": ["+2", "+1", "0", "−1", "−2"], "site": "5 of 6", "place_angstrom": [0.54, 9.99, 1.97], "bonds_of_the_Si_that_was_there_in_r2scan": "O at 1.57, O at 1.63, O at 1.64, O at 1.66 Å", "the_host_cells_atoms_by_number_of_bonds_in_r2scan": {"Na": {"4": 4, "5": 4, "6": 7, "7": 8, "8": 1}, "O": {"2": 10, "3": 20, "4": 20, "5": 10}, "Si": {"4": 24}}, "structure_before_relaxing_made_from_the_r2scan_host": {"lattice_angstrom": [[11.212, -0.174, -0.111], [-0.174, 11.132, -0.11], [-0.104, -0.102, 11.555]], "positions_angstrom": {"Na1": [5.94, 5.86, 9.3], "Na2": [10.01, -0.59, 6.65], "Na3": [0.56, 1.41, 0.38], "Na4": [5.95, 2.72, 0.68], "Na5": [5.17, 10.61, 11.27], "Na6": [7.38, 10.45, 8.35], "Na7": [8.25, 3.86, 3.5], "Na8": [10.91, 2.55, 9.47], "Na9": [0.76, 2.97, 3.65], "Na10": [5.43, 1.83, 3.55], "Na11": [8.13, 2.51, 9.4], "Na12": [5.4, 10.35, 6.23], "Na13": [8.38, 7.71, 6.87], "Na14": [1.48, 0.64, 8.6], "Na15": [8.56, 4.78, 6.8], "Na16": [3.31, 1.58, 1.9], "Na17": [5.76, 4.84, 4.93], "Na18": [10.99, 8.28, 4.34], "Na19": [9.06, 1.98, 5.28], "Na20": [9.24, 8.08, 0.28], "Na21": [-0.02, 8.02, 7.73], "Na22": [9.86, 3.54, 1.07], "Na23": [5.65, 1.25, 9.35], "Na24": [0.66, 6.66, 2.1], "O25": [3.17, 3.91, 11.18], "O26": [2.57, 6.58, 6.41], "O27": [7.31, 0.43, 10.59], "O28": [9.7, 2.12, 3.0], "O29": [1.32, 7.76, 11.15], "O30": [1.67, 10.01, 3.16], "O31": [2.75, 5.51, 1.7], "O32": [1.43, 10.31, 0.61], "O33": [3.87, 5.18, 8.21], "O34": [4.8, 1.42, 5.91], "O35": [0.56, 9.72, 6.09], "O36": [3.93, 7.71, 8.44], "O37": [6.63, 3.94, 10.42], "O38": [5.19, 6.34, 2.39], "O39": [8.74, 8.36, 4.24], "O40": [8.8, 5.43, 11.05], "O41": [10.51, 6.59, 9.66], "O42": [10.92, 8.49, 1.85], "O43": [4.18, 1.45, 11.22], "O44": [11.08, 0.05, 2.23], "O45": [7.02, 1.46, 7.47], "O46": [3.9, 2.65, 8.93], "O47": [2.29, 0.75, 6.46], "O48": [0.99, 5.36, 4.54], "O49": [5.09, 10.11, 8.6], "O50": [9.41, 9.13, 8.32], "O51": [9.46, 10.24, 10.78], "O52": [5.24, 0.06, 2.09], "O53": [4.67, 3.7, 2.48], "O54": [6.48, 9.72, 3.7], "O55": [3.18, 9.71, 5.28], "O56": [9.57, 1.74, 11.24], "O57": [10.0, 3.96, 5.19], "O58": [3.08, 9.49, 10.27], "O59": [3.02, 3.25, 6.51], "O60": [7.77, 7.07, 2.26], "O61": [7.65, 9.91, 6.03], "O62": [6.52, 6.37, 0.09], "O63": [5.96, 8.68, 1.29], "O64": [2.07, 7.62, 4.05], "O65": [4.12, 8.91, 3.0], "O66": [9.91, 6.08, 3.5], "O67": [0.9, 5.25, 11.29], "O68": [10.46, 6.55, 6.01], "O69": [2.55, 9.81, 7.79], "O70": [5.55, 3.65, 7.07], "O71": [6.93, 2.74, 5.05], "O72": [2.85, 1.95, 4.12], "O73": [8.38, 11.28, 1.34], "O74": [10.45, 0.46, 8.64], "O75": [9.62, 4.17, 8.8], "O76": [8.04, 6.27, 8.56], "O77": [0.51, 9.8, 9.68], "O78": [1.26, 3.33, 1.41], "O79": [1.65, 6.43, 8.89], "O80": [1.7, 1.97, 10.23], "O81": [3.62, 5.48, 4.21], "O82": [7.58, 6.01, 4.78], "O83": [7.64, 4.21, 1.4], "O84": [8.9, 10.93, 3.93], "Si85": [6.2, 2.26, 6.38], "Si86": [7.44, 4.92, -0.01], "Si87": [7.9, 9.74, 4.49], "Si88": [4.05, 3.66, 7.7], "Si89": [3.75, 9.32, 8.77], "Si90": [2.97, 6.49, 7.97], "Si91": [9.57, 0.59, 2.65], "Si92": [2.33, 6.21, 4.84], "Si93": [2.79, 9.08, 3.84], "Si94": [6.32, 7.09, 1.52], "Si95": [2.07, 4.43, 0.63], "Si96": [4.09, 5.16, 2.61], "Si97": [9.17, 5.56, 9.43], "Si98": [5.42, 9.74, 2.46], "Si99": [10.14, 10.17, 9.26], "Si100": [1.55, 9.34, 10.81], "Si101": [3.21, 1.85, 5.64], "Si102": [0.79, 6.5, 10.28], "Si103": [3.2, 2.42, 10.44], "Si104": [2.01, 10.25, 6.31], "Si105": [8.69, 0.42, 11.39], "Si106": [10.59, 5.4, 4.93], "Si107": [8.43, 6.82, 3.73], "Cr108": [0.54, 9.99, 1.97]}}, "gap_in_hse06_ev": 5.03, "gap_in_r2scan_ev": 3.93, "levels": [{"charges": "+2/+1", "above_valence_edge_in_hse06_ev": -0.34, "below_conduction_edge_in_hse06_ev": 5.37, "above_valence_edge_in_r2scan_ev": -1.25, "notes_on_hse06": ["Here it lies below the valence edge, so charge +2 is at best metastable.", "Here a carrier lies mainly on the film's atoms beyond the defect's first neighbours at charge +2, in a trap that the film has anyway or that the defect made."]}, {"charges": "+1/0", "above_valence_edge_in_hse06_ev": 0.45, "below_conduction_edge_in_hse06_ev": 4.58, "above_valence_edge_in_r2scan_ev": 0.08}, {"charges": "0/−1", "above_valence_edge_in_hse06_ev": 3.06, "below_conduction_edge_in_hse06_ev": 1.97, "above_valence_edge_in_r2scan_ev": 2.52}, {"charges": "−1/−2", "above_valence_edge_in_hse06_ev": 4.9, "below_conduction_edge_in_hse06_ev": 0.13, "above_valence_edge_in_r2scan_ev": 4.24}], "vertical_levels": [{"from_charge": "+1", "to_charge": "0", "above_valence_edge_in_hse06_ev": 1.82, "below_conduction_edge_in_hse06_ev": 3.2}, {"from_charge": "0", "to_charge": "−1", "above_valence_edge_in_hse06_ev": 5.05, "below_conduction_edge_in_hse06_ev": -0.02, "notes_on_hse06": ["Here it lies within the conduction band."]}, {"from_charge": "−1", "to_charge": "0", "above_valence_edge_in_hse06_ev": 1.13, "below_conduction_edge_in_hse06_ev": 3.9}, {"from_charge": "−1", "to_charge": "−2", "above_valence_edge_in_hse06_ev": 6.25, "below_conduction_edge_in_hse06_ev": -1.22, "notes_on_hse06": ["Here it lies within the conduction band."]}, {"from_charge": "−2", "to_charge": "−1", "above_valence_edge_in_hse06_ev": 3.26, "below_conduction_edge_in_hse06_ev": 1.77}], "u_by_charge_in_hse06_ev": {"0": 2.61, "−1": 1.84}, "states_in_hse06": [{"charge": "+2", "unpaired_electrons": 2, "carriers": "some trapped elsewhere in the film", "formation_energy_in_r2scan_ev": 4.45, "correction_included_in_hse06_ev": 1.18, "bonds_of_the_added_Cr": "O at 1.56, O at 1.69, O at 1.74, O at 1.76 Å", "atoms_with_most_spin": [{"atom": "Cr108", "spin": 0.96}, {"atom": "O83", "spin": 0.53, "from_the_added_atom_angstrom": 7.0, "bonds": "Si at 1.61, Na at 2.38, Na at 2.39, Na at 2.51 Å"}, {"atom": "O37", "spin": 0.47, "from_the_added_atom_angstrom": 7.9, "bonds": "Si at 1.61, Na at 2.34, Na at 2.41, Na at 2.60 Å"}], "other_minima": [{"uncorrected_energy_over_this_in_hse06_ev": 0.8, "unpaired_electrons": 0, "carriers": "on or beside the defect"}], "unpaired_electrons_tried_in_either_method": [0, 2], "starts": {"HSE06": 2, "r²SCAN": 14}, "largest_force_ev_per_angstrom": 0.021, "relaxed_positions_of_atoms_that_moved_over_0.15_angstrom": {"Na1": [5.8, 6.03, 9.27], "Na4": [5.62, 2.88, 0.7], "Na6": [7.45, 10.55, 8.24], "Na16": [3.28, 1.26, 1.91], "Na18": [10.99, 8.24, 4.52], "Na20": [8.56, 8.22, -1.2], "Na23": [5.59, 1.09, 9.29], "Na24": [0.58, 6.46, 2.17], "O37": [6.65, 3.94, 10.58], "O38": [5.05, 6.42, 2.2], "O39": [8.76, 8.41, 4.09], "O40": [8.92, 5.33, 11.08], "O49": [5.21, 10.0, 8.61], "O50": [9.41, 9.11, 8.49], "O51": [9.58, 10.32, 10.84], "O60": [7.66, 6.83, 2.38], "O62": [6.66, 6.5, 0.06], "O63": [6.07, 8.74, 1.37], "O75": [9.49, 4.13, 8.72], "O76": [7.99, 6.35, 8.8], "O82": [7.58, 6.13, 4.98], "Si86": [7.51, 5.08, -0.02], "Si91": [9.41, 0.68, 2.66]}}, {"charge": "+1", "unpaired_electrons": 1, "carriers": "on or beside the defect", "lowest_of_the_charges_tried_at_fermi_levels": "below 0.45 eV", "formation_energy_in_r2scan_ev": 3.19, "correction_included_in_hse06_ev": 0.34, "bonds_of_the_added_Cr": "O at 1.56, O at 1.69, O at 1.74, O at 1.75 Å", "shortest_new_or_shortened_unbridged_contacts_between_the_films_cations": ["Na22–Na24 at 3.48 Å"], "atoms_with_most_spin": [{"atom": "Cr108", "spin": 0.95}], "other_minima": [{"uncorrected_energy_over_this_in_hse06_ev": 0.37, "unpaired_electrons": 3, "carriers": "some trapped elsewhere in the film"}], "unpaired_electrons_tried_in_either_method": [1, 3], "starts": {"HSE06": 4, "r²SCAN": 11}, "largest_force_ev_per_angstrom": 0.03, "relaxed_positions_of_atoms_that_moved_over_0.15_angstrom": {"Na4": [5.75, 2.92, 0.62], "Na10": [5.64, 1.89, 3.48], "Na18": [11.05, 8.24, 4.53], "Na20": [8.51, 8.09, -1.22], "Na24": [0.57, 6.44, 2.15], "O34": [4.8, 1.49, 5.78], "O40": [8.89, 5.22, 11.01], "O41": [10.51, 6.47, 9.57], "O50": [9.38, 9.1, 8.5], "O62": [6.72, 6.47, 0.06], "O72": [2.7, 1.95, 4.12], "O75": [9.52, 4.08, 8.64], "O82": [7.62, 6.15, 4.95], "O84": [8.77, 11.02, 3.93], "Si91": [9.41, 0.68, 2.67]}}, {"charge": "0", "unpaired_electrons": 2, "carriers": "on or beside the defect", "lowest_of_the_charges_tried_at_fermi_levels": "above 0.45 eV and below 3.06 eV", "formation_energy_in_r2scan_ev": 3.27, "bonds_of_the_added_Cr": "O at 1.60, O at 1.78, O at 1.80, O at 1.84 Å", "atoms_with_most_spin": [{"atom": "Cr108", "spin": 1.84}], "unpaired_electrons_tried_in_either_method": [0, 2], "starts": {"HSE06": 1, "r²SCAN": 14}, "largest_force_ev_per_angstrom": 0.034, "relaxed_positions_of_atoms_that_moved_over_0.15_angstrom": {"Na4": [5.68, 2.98, 0.67], "Na6": [7.46, 10.57, 8.27], "Na16": [3.22, 0.97, 1.94], "Na20": [8.6, 8.11, -1.21], "Na24": [0.49, 6.48, 2.11], "O25": [3.19, 3.77, 11.32], "O30": [1.86, 10.13, 3.2], "O32": [1.57, 10.37, 0.52], "O38": [5.1, 6.38, 2.12], "O40": [8.91, 5.2, 11.0], "O41": [10.53, 6.47, 9.57], "O42": [10.94, 8.43, 2.02], "O44": [11.04, 0.19, 2.27], "O49": [5.21, 10.01, 8.62], "O53": [4.74, 3.8, 2.59], "O58": [3.15, 9.34, 10.24], "O60": [7.67, 7.0, 2.43], "O62": [6.77, 6.51, 0.04], "O67": [1.01, 5.24, 11.17], "O75": [9.54, 4.08, 8.64], "O78": [1.04, 3.42, 1.37], "O79": [1.68, 6.59, 8.86], "O82": [7.57, 6.06, 4.96]}}, {"charge": "−1", "unpaired_electrons": 3, "carriers": "on or beside the defect", "lowest_of_the_charges_tried_at_fermi_levels": "above 3.06 eV and below 4.90 eV", "formation_energy_in_r2scan_ev": 5.79, "correction_included_in_hse06_ev": 0.21, "bonds_of_the_added_Cr": "O at 1.72, O at 1.89, O at 1.90, O at 1.99 Å", "atoms_with_most_spin": [{"atom": "Cr108", "spin": 2.75}], "unpaired_electrons_tried_in_either_method": [1, 3], "starts": {"HSE06": 1, "r²SCAN": 21}, "largest_force_ev_per_angstrom": 0.022, "relaxed_positions_of_atoms_that_moved_over_0.15_angstrom": {"Na4": [5.71, 2.94, 0.69], "Na9": [0.73, 2.75, 3.51], "Na16": [3.05, 0.69, 2.03], "Na20": [9.18, 7.93, 0.2], "Na24": [0.52, 6.46, 2.22], "O25": [3.2, 3.81, 11.31], "O27": [7.38, 0.31, 10.52], "O28": [9.51, 2.17, 3.03], "O29": [1.35, 7.92, 11.15], "O32": [1.62, 10.56, 0.42], "O42": [10.7, 8.22, 1.91], "O44": [11.08, 0.28, 2.23], "O49": [5.19, 10.06, 8.45], "O53": [4.75, 3.78, 2.59], "O58": [3.21, 9.47, 10.17], "O66": [9.82, 5.96, 3.6], "O67": [1.06, 5.36, 11.22], "O77": [0.6, 9.84, 9.57], "O78": [1.03, 3.5, 1.36], "O79": [1.67, 6.62, 8.88], "Si100": [1.67, 9.48, 10.74], "Si102": [0.84, 6.64, 10.29], "Cr108": [0.33, 9.87, 1.77]}}, {"charge": "−2", "unpaired_electrons": 4, "carriers": "on or beside the defect", "lowest_of_the_charges_tried_at_fermi_levels": "above 4.90 eV", "formation_energy_in_r2scan_ev": 10.04, "correction_included_in_hse06_ev": 1.01, "bonds_of_the_added_Cr": "O at 1.81, O at 1.98, O at 2.04, O at 2.24 Å", "atoms_with_most_spin": [{"atom": "Cr108", "spin": 3.61}], "other_minima": [{"uncorrected_energy_over_this_in_hse06_ev": 0.08, "unpaired_electrons": 4}], "unpaired_electrons_tried_in_either_method": [0, 2, 4], "starts": {"HSE06": 2, "r²SCAN": 16}, "largest_force_ev_per_angstrom": 0.02, "relaxed_positions_of_atoms_that_moved_over_0.15_angstrom": {"Na2": [10.15, -0.62, 6.59], "Na4": [5.72, 2.91, 0.68], "Na9": [0.7, 2.65, 3.46], "Na10": [5.27, 1.87, 3.48], "Na16": [2.95, 0.57, 2.2], "Na18": [11.05, 8.4, 4.19], "Na24": [0.48, 6.42, 2.24], "O25": [3.19, 3.79, 11.33], "O28": [9.45, 2.17, 3.02], "O30": [1.76, 10.06, 3.33], "O32": [1.68, 10.52, 0.47], "O35": [0.64, 9.56, 6.17], "O42": [10.62, 8.07, 1.94], "O44": [11.11, 0.36, 2.24], "O47": [2.23, 0.67, 6.34], "O49": [5.24, 10.0, 8.5], "O53": [4.78, 3.81, 2.57], "O55": [3.28, 9.53, 5.39], "O57": [9.99, 3.86, 5.36], "O58": [3.23, 9.43, 10.21], "O60": [7.66, 7.0, 2.43], "O66": [9.75, 5.89, 3.64], "O67": [1.05, 5.31, 11.18], "O69": [2.67, 9.92, 7.8], "O78": [1.0, 3.47, 1.34], "O82": [7.49, 6.07, 4.97], "Si100": [1.68, 9.46, 10.78], "Si106": [10.54, 5.29, 5.03], "Si107": [8.38, 6.79, 3.88], "Cr108": [0.23, 9.82, 1.72]}}], "notes_on_the_results": {"warnings": ["HSE06 often shares a hole between two O in silica, as at five of our six sites of Al there, where spin resonance finds it on one."]}}